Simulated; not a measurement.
{"formula": "CoP2O6", "space_group": "C2/c", "property": "orbital make-up of the electronic states", "method": {"name": "r²SCAN+U (U = 2.3 eV on Co), with Löwdin's projections of the states", "program": "our DFT code", "known_error": "In our tests on eleven compounds of Cr to Ni, VASP's U, which acts on other orbitals than our DFT code's, gave the d states 1 to 9 points more of the valence edge, in one made the lowest empty state another band's, and moved the d states' centre up by up to 0.4 eV and the anion's p down by up to 0.6 in the five where those were compared, while another choice of orbitals often changes a share by 10 to 60% of itself."}, "notes": ["Our DFT code projects the states on free atoms' orbitals, made orthogonal by Löwdin's method, and our own script averages over energy, so counts and shares are approximate.", "A shell's centre is the mean energy of the middle 80% of its filled states, over all its element's atoms, and its marks are the means around their 10% and 90% points. Its count includes its share of the bonds, so a formally empty shell has one too.", "Energies are from the valence-band top, and states are counted down to −12 eV. A shell may have gaps between its marks, so its centre is a mean and needn't be a level. Weight in a distant band can pull a mark far out, and the centre too.", "The U lowers the filled states of the shell that it acts on and raises the empty ones, so these figures depend on its size.", "The shares of the highest filled and the lowest empty state are means over any states that are degenerate with them. Those within 0.3 eV can differ, since a flatter band nearby can outweigh that state.", "The rest of the states lies in shells that aren't named, such as most elements' outer s, or in no orbital, as between the atoms. Most metals' empty p shells aren't projected on, so their neighbours' counts and shares take in part of that weight.", "The remaining notes are on the crystal's structure and ground state.", "A crystal with this formula and space group has been made, but this one began from another, predicted structure, and needn't have the same arrangement of atoms.", "In our tests on oxides, the gap in r²SCAN with a U missed measured ones by 0.5 eV on average, and was about as often too wide as too narrow.", "r²SCAN+U can choose the wrong magnetic order, or give one to a crystal that really has none."], "caution": "Some of these results are doubtful; see the notes after them.", "values": {"filled_shells": {"Co 3d": {"electrons_per_atom": 7.2, "centre_eV": -2.17, "lower_mark_eV": -5.3, "upper_mark_eV": -0.1}, "P 3p": {"electrons_per_atom": 1.1, "centre_eV": -6.61, "lower_mark_eV": -10.2, "upper_mark_eV": -2.7}, "O 2p": {"electrons_per_atom": 5.0, "centre_eV": -4.03, "lower_mark_eV": -7.9, "upper_mark_eV": -1.5}}, "shares_within_0.3_eV_of_the_valence_band_top_percent": {"Co 3d": 80, "O 2p": 18, "P 3p": 1, "the rest": 1}, "shares_within_0.3_eV_of_the_conduction_band_bottom_percent": {"Co 3d": 95, "O 2p": 3, "P 3p": 1, "the rest": 2}, "shares_of_the_highest_filled_state_percent": {"Co 3d": 77, "O 2p": 21, "P 3p": 1, "the rest": 1}, "shares_of_the_lowest_empty_state_percent": {"Co 3d": 93, "O 2p": 4, "P 3p": 1, "the rest": 2}}, "structure": {"cell": {"a": 9.793, "b": 8.872, "c": 4.994, "beta": 108.43}, "sites": [["Co", "4e", 0, 0.1127, 0.25], ["P", "8f", 0.2118, 0.4106, 0.2398], ["O", "8f", 0.15, 0.2571, 0.1921], ["O", "8f", 0.127, 0.0713, 0.6597], ["O", "8f", 0.1467, 0.4946, 0.4565]], "relaxed_in": "r²SCAN+U (U = 2.3 eV on Co)", "starting_structure": "a calculated one from the Alexandria database"}, "ground_state": {"method": "r²SCAN+U", "program": "our DFT code", "energy_above_hull_meV_per_atom": 0, "magnetic_order": "antiferromagnetic"}, "notes_on_the_results": {"notes": ["What a shell has below the lowest energy that is counted, as in the 2s bands of N, O and F, is left out, so its count can be short. That limit may run through a band here, so the marks and centres of P 3p may depend on it.", "The remaining notes are on the crystal's structure and ground state.", "The crystal's relaxation moved far from the starting structure.", "The electrons with a U may settle in several states, and this is the lowest that a search found in this cell."]}, "run_times": {"this_property": ["Our DFT code, r²SCAN+U single point with density of states (36 atoms, 45 k-points, 504-point k-mesh for the density of states, spin-polarised): 92 s on 16 vCPUs (AMD EPYC)."]}}